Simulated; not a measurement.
{"formula": "CaInP", "space_group": "P4/nmm", "property": "Bader charges", "method": {"name": "r²SCAN+rVV10, with Bader's analysis of the density", "program": "our DFT code", "known_error": "In our tests on over 100 crystals, our DFT code's and VASP's mean charges of an element differed by 0.01 e in the median, and by about 0.3 e at most, in perchlorates, where our DFT code's match a calculation with all the electrons."}, "notes": ["A Bader charge is not an oxidation state: in a salt it's usually smaller, and in an alloy it also counts how the atoms share the space.", "Our own script averages the atoms' charges, and gives any maximum of the density on a bond between two like atoms of a non-metal or metalloid to those atoms.", "Electrons between the atoms, as in an electride, count as an atom's unless the density has a maximum there."], "values": {"mean_charges_e": {"Ca": 1.45, "In": 0.13, "P": -1.58}, "mean_basin_volumes_Å3": {"Ca": 14.2, "In": 28.3, "P": 33.7}}, "structure": {"origin_choice": 2, "cell": {"a": 4.102, "c": 9.056}, "sites": [["Ca", "2c", 0.25, 0.25, 0.1538], ["In", "2c", 0.25, 0.25, 0.564], ["P", "2c", 0.25, 0.25, 0.8345]], "relaxed_in": "r²SCAN+rVV10", "starting_structure": "a calculated one, made by putting other elements into a structure from the Materials Project or the Crystallography Open Database and relaxing it with the learned potential PET-OMat"}, "ground_state": {"method": "r²SCAN+rVV10", "program": "our DFT code", "energy_above_hull_meV_per_atom": 46, "magnetic_order": "none"}, "run_times": {"this_property": ["Our DFT code, r²SCAN+rVV10 single point with Bader charges (6 atoms, 576 k-points): 13 s on 4 vCPUs (AMD EPYC)."]}}